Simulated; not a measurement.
{"formula": "Sr2Cu5Si3", "space_group": "Ibam", "property": "optical response and colour of a metal", "method": {"name": "r²SCAN", "program": "dft", "known_error": "In our tests on 21 metals, its reflectance near 633 nm missed the measured one by 4 percentage points in the median, but by 19 to 28 in copper, TiN and AuAl₂, and in an earlier test by 38 in VN."}, "notes": ["The spectrum is that of independent particles, without local fields or spin–orbit coupling. The free electrons' damping isn't calculated, but taken as 0.1 eV. The transitions between bands are smeared by 0.1 eV, and their lifetimes, which would smooth peaks and dips, are left out.", "A reflectance is a flat surface's at normal incidence, and the colour is that of its mirror reflection in daylight. They and ε are means over polarisations. The film is free-standing and has that mean ε, and the sunlight is AM1.5G. The sphere is far smaller than the wavelength, and a value for a range is a mean over photon energy.", "r²SCAN puts the filled d bands of Cu too high, so any transitions from them begin too low, in a true metal by some tenths of an eV.", "The lowest plasmon is taken as the first energy at which ε₁ rises through zero with an ε₂ under 2, or under 5 if that zero is sharp. The strongest peak of energy loss can lie far higher. Over 8 eV ε₁ often grazes zero, so the plasmon can be many eV wide, and another zero could have counted. Its energy hasn't been tested against measurement."], "values": {"unscreened_plasma_energy_of_free_electrons_eV": 3.44, "least_unscreened_plasma_energy_over_polarisations_eV": 3.21, "polarisation_of_plasmon_and_onset": "along c", "lowest_plasmon_eV": 13.68, "interband_onset_eV": null, "reflectance_percent": {"450 nm": 44, "550 nm": 60, "633 nm": 62, "650 nm": 63}, "permittivity_at_633_nm": {"ε1": -8.0, "ε2": 13}, "interband_ε2": {"0.5 eV": 108, "0.75 eV": 59, "1 eV": 37, "1.25 eV": 24, "1.5 eV": 18, "2 eV": 12, "3 eV": 7.3, "5 eV": 6.9}, "plasmonic_quality_−ε1/ε2_at_633_nm": 0.63, "colour_CIELAB": {"L*": 81, "a*": -1, "b*": 15, "C*": 15}, "sunlight_absorbed_by_an_opaque_piece_percent": 36, "daylight_through_a_10_nm_film_percent": 39, "width_of_hyperbolic_range_eV": 0.0, "absorption_of_a_small_sphere_in_water_um2_per_um3": {"400 to 700 nm": 29, "700 to 1350 nm": 5.3}, "mean_interband_ε2_from_800_to_2500_nm": 44}, "structure": {"cell": {"a": 9.895, "b": 11.68, "c": 5.982}, "sites": [["Sr", "8j", 0.2453, 0.1255, 0], ["Cu", "4a", 0, 0, 0.25], ["Cu", "8g", 0, 0.2499, 0.25], ["Cu", "8j", 0.1316, 0.385, 0], ["Si", "4b", 0.5, 0, 0.25], ["Si", "8j", 0.1217, 0.8724, 0]], "relaxed_in": "r²SCAN", "starting_structure": "a calculated one from the Alexandria database"}, "ground_state": {"method": "r²SCAN", "program": "dft", "energy_above_hull_meV_per_atom": 74, "magnetic_order": "none"}, "notes_on_the_results": {"notes": ["The free electrons' plasma energy is 3.44 eV (3.2 along a, 3.2 along b and 3.8 along c). The plasmon is given for light polarised along c, where the crystal conducts best. That polarisation's ε₁ first rises through zero at 2.58 eV, but with an ε₂ of 7.1 that is too damped to count as a plasmon. The lowest zero that is sharp, or has little loss, is the plasmon at 13.68 eV.", "Up to 8 eV, the mean ε₂ of the transitions between bands has a local peak of 8.2 at 4.1 eV. For light polarised along c, the ε₂ of the transitions between bands is already over 1 at 0.3 eV, the lowest energy that is looked at, so no onset is given. A clear window, in which it stays under 1 just above the plasmon, is looked for only where the plasmon lies under 5 eV.", "At 633 nm, depending on the polarisation, it reflects 67% along a, 58% along b and 62% along c, a contrast of 9 points.", "Between 0.5 and 5 eV, a small sphere of it in water absorbs with its most prominent peak at 3.01 eV, where its cross-section for each volume is 43 μm² per μm³ and ε is −1.0 + 4.0i for the polarisation that absorbs most. By 5 eV that cross-section has risen further, to 73. The sphere's plasmon needs ε₁ near −3.5 and a small ε₂.", "From 3.90 eV to 4.69 eV, ε₁ is negative for one polarisation and positive for another, and that is the widest of several such stretches. But to count as hyperbolic it has to be larger in size than ε₂ in both, and no such range is 0.05 eV wide. Within that stretch it comes nearest at 4.36 eV, where ε is 1.5 + 8.0i along a, −0.83 + 7.6i along b and −1.7 + 8.2i along c."]}, "run_times": {"this_property": ["r²SCAN single point with independent-particle optics (20 atoms, 192 k-points, 96-point k-mesh for the optics, 251 bands, k·p interpolation between the k-points): 1.8 min on 16 vCPUs (Intel Xeon)."]}}